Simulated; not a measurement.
{"formula": "C2H5ClN4", "space_group": "P2_1/c", "property": "orbital make-up of the electronic states", "method": {"name": "r²SCAN+rVV10, with Löwdin's projections of the states", "program": "our DFT code", "known_error": "In our tests on 61 crystals, our DFT code and VASP agreed within 0.05 eV on a centre and 1 point on a share nine times in ten, but another choice of orbitals often changes a share by 10 to 60% of itself, and typically moves a centre by 0.1 eV, or by 0.3 for an early metal's d and 0.7 for a metal's p."}, "notes": ["Our DFT code projects the states on free atoms' orbitals, made orthogonal by Löwdin's method, and our own script averages over energy, so counts and shares are approximate.", "A shell's centre is the mean energy of the middle 80% of its filled states, over all its element's atoms, and its marks are the means around their 10% and 90% points. Its count includes its share of the bonds, so a formally empty shell has one too.", "Energies are from the valence-band top, and states are counted down to −12 eV. A shell may have gaps between its marks, so its centre is a mean and needn't be a level. Weight in a distant band can pull a mark far out, and the centre too.", "The shares of the highest filled and the lowest empty state are means over any states that are degenerate with them. Those within 0.3 eV can differ, since a flatter band nearby can outweigh that state.", "The rest of the states lies in shells that aren't named, such as most elements' outer s, or in no orbital, as between the atoms.", "The remaining notes are on the crystal's structure and ground state.", "In a crystal of molecules, the gap in r²SCAN+rVV10 was typically 35 to 45% narrower than by G₀W₀ in our tests."], "caution": "Some of these results are doubtful; see the notes after them.", "values": {"filled_shells": {"C 2p": {"electrons_per_atom": 2.5, "centre_eV": -5.76, "lower_mark_eV": -10.6, "upper_mark_eV": -1.5}, "H 1s": {"electrons_per_atom": 0.6, "centre_eV": -7.1, "lower_mark_eV": -10.6, "upper_mark_eV": -4.1}, "N 2p": {"electrons_per_atom": 3.5, "centre_eV": -5.31, "lower_mark_eV": -10.6, "upper_mark_eV": -1.2}, "Cl 3p": {"electrons_per_atom": 5.7, "centre_eV": -0.43, "lower_mark_eV": -1.2, "upper_mark_eV": -0.1}}, "shares_within_0.3_eV_of_the_valence_band_top_percent": {"Cl 3p": 79, "N 2p": 17, "C 2p": 2, "the rest": 2}, "shares_within_0.3_eV_of_the_conduction_band_bottom_percent": {"N 2p": 48, "C 2p": 45, "the rest": 6}, "shares_of_the_highest_filled_state_percent": {"Cl 3p": 75, "N 2p": 20, "C 2p": 2, "the rest": 3}, "shares_of_the_lowest_empty_state_percent": {"N 2p": 50, "C 2p": 42, "H 1s": 1, "the rest": 7}}, "structure": {"cell": {"a": 7.156, "b": 8.112, "c": 8.963, "beta": 102.19}, "sites": [["C", "4e", 0.0728, 0.2279, 0.0904], ["C", "4e", 0.1599, 0.6111, 0.8784], ["H", "4e", 0.1515, 0.1219, 0.0623], ["H", "4e", 0.2792, 0.0925, 0.6903], ["H", "4e", 0.3032, 0.5674, 0.8804], ["H", "4e", 0.3261, 0.6699, 0.6003], ["H", "4e", 0.3316, 0.5945, 0.4306], ["N", "4e", 0.0025, 0.5314, 0.8204], ["N", "4e", 0.1177, 0.7405, 0.4355], ["N", "4e", 0.1398, 0.1346, 0.6594], ["N", "4e", 0.2427, 0.6172, 0.5049], ["Cl", "4e", 0.4779, 0.6076, 0.2361]], "relaxed_in": "r²SCAN+rVV10", "starting_structure": "a measured one from the Crystallography Open Database"}, "ground_state": {"method": "r²SCAN+rVV10", "program": "our DFT code", "energy_above_hull_meV_per_atom": 291, "magnetic_order": "none"}, "notes_on_the_results": {"notes": ["What a shell has below the lowest energy that is counted, as in the 2s bands of N, O and F, is left out, so its count can be short. That limit may run through a band here, so the marks and centres of C 2p, H 1s and N 2p may depend on it.", "The remaining notes are on the crystal's structure and ground state.", "Another structure of this formula, a measured one (COD 4504589) in space group P2_1/c too, made of separate Cl and C₂H₅N₄ groups whose atoms are bonded differently, lies 9 meV per atom below the crystal."]}, "run_times": {"this_property": ["Our DFT code, r²SCAN+rVV10 single point with density of states (48 atoms, 36 k-points, 392-point k-mesh for the density of states): 79 s on 16 vCPUs (Intel Xeon)."]}}